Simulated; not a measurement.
{"formula": "GdNi5", "space_group": "P6/mmm", "property": "orbital make-up of the electronic states", "method": {"name": "r²SCAN, with Löwdin's projections of the states", "program": "our DFT code", "known_error": "In our tests on 61 crystals, our DFT code and VASP agreed within 0.05 eV on a centre and 1 point on a share nine times in ten, but another choice of orbitals often changes a share by 10 to 60% of itself, and typically moves a centre by 0.1 eV, or by 0.3 for an early metal's d and 0.7 for a metal's p."}, "notes": ["Our DFT code projects the states on free atoms' orbitals, made orthogonal by Löwdin's method, and our own script averages over energy, so counts and shares are approximate.", "A shell's centre is the mean energy of the middle 80% of its filled states, over all its element's atoms, and its marks are the means around their 10% and 90% points. Its count includes its share of the bonds, so a formally empty shell has one too.", "r²SCAN puts Gd's filled 4f states about 3 eV too high, and its empty ones too low.", "Energies are from the Fermi level, and states are counted down to −12 eV, or −17 for Gd 5d. A shell may have gaps between its marks, so its centre is a mean and needn't be a level. Weight in a distant band can pull a mark far out, and the centre too.", "Densities of states are of both spins, and are converged to about 5%, except beside narrow peaks and in dips. Those at the Fermi level are averaged over about 0.1 eV, so beside a steep edge they take in its tail.", "The rest of the states lies in shells that aren't named, such as most elements' outer s, or in no orbital, as between the atoms. Most metals' empty p shells aren't projected on, so their neighbours' counts and shares take in part of that weight.", "The d shell of Gd is wide enough to take in part of the neighbours' states, so its weight in the filled states and at the Fermi level can be too high.", "These states are calculated without spin–orbit coupling, which would split Gd 4f.", "The remaining notes are on the crystal's structure and ground state.", "r²SCAN can give a metal moments that are too large, or that the real one lacks, and can choose the wrong order."], "values": {"filled_shells": {"Gd 5d": {"electrons_per_atom": 2.4, "centre_eV": -2.9, "lower_mark_eV": -5.2, "upper_mark_eV": -0.9}, "Gd 4f": {"electrons_per_atom": 7.1, "centre_eV": -4.73, "lower_mark_eV": -4.8, "upper_mark_eV": -4.6}, "Ni 3d": {"electrons_per_atom": 8.8, "centre_eV": -2.0, "lower_mark_eV": -3.6, "upper_mark_eV": -0.6}}, "states_at_the_fermi_level_per_eV_per_atom": 0.71, "mean_states_per_eV_per_atom_in_ranges_from_the_fermi_level": {"−1.5 to 0 eV": 2.0, "−0.3 to 0 eV": 0.77, "0 to 0.3 eV": 0.72, "0 to 1.5 eV": 0.56}, "shares_at_the_fermi_level_percent": {"Ni 3d": 80, "Gd 5d": 5, "the rest": 14}, "states_at_the_fermi_level_per_eV_per_atom_of_its_element": {"Gd 5d": 0.23, "Gd 4f": 0.015, "Ni 3d": 0.68}}, "structure": {"cell": {"a": 4.859, "c": 3.917}, "sites": [["Gd", "1a", 0, 0, 0], ["Ni", "2c", "1/3", "2/3", 0], ["Ni", "3g", 0.5, 0, 0.5]], "relaxed_in": "r²SCAN", "starting_structure": "a measured one from the Crystallography Open Database"}, "ground_state": {"method": "r²SCAN", "program": "our DFT code", "energy_above_hull_meV_per_atom": 0, "magnetic_order": "ferrimagnetic"}, "notes_on_the_results": {"notes": ["Within 1.5 eV of the Fermi level the density of states, per eV and atom and averaged over about 0.1 eV, is highest (2.67) at −0.95 eV. Within 1.5 eV of the Fermi level it is lowest (0.35) at +0.80 eV."]}, "run_times": {"this_property": ["Our DFT code, r²SCAN single point with density of states (6 atoms, 9×9×9 k-mesh, 4,352-point k-mesh for the density of states, spin-polarised): 22 s on 16 vCPUs (AMD EPYC)."]}}